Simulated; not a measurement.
{"formula": "TlHSeO4", "space_group": "P2_1/m", "property": "relaxed structure and formation energy", "method": {"name": "r²SCAN", "program": "our DFT code", "known_error": "On oxides and halides in our tests, it missed measured formation enthalpies by 0.07 eV per atom and volumes by 1% on average. Its competing phases and elements may have used any of our builds. Put on one zero, their energies agreed within 0.13 meV per atom in nine of ten, but about one magnetic run in fifty ended in another state."}, "notes": ["A learned potential took the relaxation's first steps, and DFT finished it. No distortion of lower symmetry was looked for, except any that an order of spins or orbitals brings, so the crystal may be unstable against one.", "The values with spin–orbit coupling rest on a further run, with no atom moved. All the others leave it out. In our tests on six compounds, our DFT code and VASP differed by 0.01 eV per atom on average in the coupling's effect on the formation energy.", "The hull is built from a list of measured and predicted phases of these elements, in the same method. Most of those were relaxed by a learned potential and then loosely by DFT, which in a few left the potential's cell as it was.", "Without spin–orbit coupling, which lowers free atoms of Tl, Pb, Bi and Po, the cohesive energy is too high.", "A label such as O1 counts that element's sites, in the structure's order.", "The formation energy is relative to hcp Tl, H₂ molecules, trigonal Se and O₂ molecules.", "The gap in r²SCAN is typically 20 to 30% too narrow, by our tests."], "caution": "Some of these results are doubtful; see the notes after them.", "values": {"formation_energy_eV_per_atom": -0.841, "energy_above_hull_meV_per_atom": 27, "cohesive_energy_eV_per_atom": 3.46, "band_gap_eV": 4.24, "gap_is_direct": false, "least_direct_gap_eV": 4.29, "density_g_per_cm3": 5.37, "volume_Å3_per_atom": 15.39, "magnetic_order": "none", "formation_energy_with_spin_orbit_eV_per_atom": -0.811, "band_gap_with_spin_orbit_eV": 4.14, "least_direct_gap_with_spin_orbit_eV": 4.16, "dimensions_of_bonding": 3, "is_polar": false, "nearest_neighbours_Å": {"H–O": 1.21, "Se–O": 1.61, "Tl–O": 2.78}, "neighbours": {"Tl": "6 O at 2.78 to 3.15 Å [4 more O at 3.51 to 3.59 Å]", "H": "2 O at 1.21 Å (180° apart)", "Se": "4 O (1 at 1.61, 1 at 1.63 and 2 at 1.69 Å) [SeO₄ tetrahedron, angles 105 to 116°]", "O1": "1 Se at 1.63 Å and 3 Tl (1 at 2.79 and 2 at 3.15 Å)", "O2": "1 Se at 1.61 Å and 1 Tl at 2.78 Å (Se–O–Tl 165°)", "O3": "1 H at 1.21 Å, 1 Se at 1.69 Å and 1 Tl at 2.95 Å (Se–O–Tl 114°)"}, "lowest_mixture_of_other_formulas": [{"formula": "Tl2(SeO3)3", "space_group": "P2_1/c", "share_of_atoms": 0.333, "formation_energy_eV_per_atom": -0.812, "structure_is_from": "the Materials Project"}, {"formula": "TlSeO4", "space_group": "R-3", "share_of_atoms": 0.286, "formation_energy_eV_per_atom": -0.776, "structure_is_by_analogy": true}, {"formula": "H2O", "space_group": "Cmc2_1", "share_of_atoms": 0.214, "formation_energy_eV_per_atom": -1.045, "structure_is_from": "the Materials Project"}, {"formula": "Tl2SeO4", "space_group": "P2_12_12_1", "share_of_atoms": 0.167, "formation_energy_eV_per_atom": -0.91, "structure_is_from": "the Materials Project"}], "energy_above_that_mixture_meV_per_atom": 27}, "structure": {"cell": {"a": 5.386, "b": 5.859, "c": 6.931, "beta": 99.97}, "sites": [["Tl", "2e", 0.5012, 0.25, 0.7155], ["H", "2a", 0, 0, 0], ["Se", "2e", 0.9853, 0.25, 0.273], ["O", "2e", 0.2932, 0.25, 0.3181], ["O", "2e", 0.8501, 0.25, 0.4631], ["O", "4f", 0.1162, 0.5221, 0.8674]], "relaxed_in": "r²SCAN", "before_relaxation": {"source": "a calculated one, made by putting other elements into a structure from the Materials Project or the Crystallography Open Database and relaxing it with the learned potential PET-OMat", "space_group": "P2_1/m", "cell": {"a": 5.566, "b": 5.986, "c": 7.235, "beta": 99.76}, "sites": [["Tl", "2e", 0.4836, 0.25, 0.7003], ["H", "2a", 0, 0, 0], ["Se", "2e", 0.974, 0.25, 0.2651], ["O", "2e", 0.2758, 0.25, 0.3238], ["O", "2e", 0.823, 0.25, 0.4413], ["O", "4f", 0.1166, 0.5215, 0.8731]]}}, "notes_on_the_results": {"notes": ["Through its 6 O, Tl shares edges with 2 Tl, and corners with 2 Tl (Tl–O–Tl 136°) and 6 Se. Through its 4 O, Se shares corners with 6 Tl.", "Another structure of this formula, one built by analogy with a form of GaHSeO₄, in space group Pnma, lies 23 meV per atom below the crystal. That structure has a formation energy of −0.864 eV per atom and 13.8 Å³ per atom, and is listed with 28 atoms in its primitive cell. On its own mesh of k-points, that structure's gap is 3.0 eV in r²SCAN.", "No moments survive from a start with parallel spins.", "The band gap is indirect, from a point near k = (0, 0.42, 0.5) to the zone-boundary point k = (0.5, 0, 0). The least direct gap lies at a point near k = (0, 0.42, 0.5). Here k is in the reciprocal axes of the conventional cell."]}, "run_times": {"relaxation_and_ground_state": ["The learned potential PET-MAD, first guess at the structure, which DFT may not use (14 atoms): 12 s on 4 vCPUs (AMD EPYC).", "Our DFT code, r²SCAN single point, 2 runs (14 atoms): 7 s (40 k-points, spin-polarised) and 11 s (36 k-points) on 4 vCPUs (Intel Xeon).", "Our DFT code, r²SCAN relaxation (14 atoms, 40 k-points, 10 steps): 14 s on 4 vCPUs (Intel Xeon 6975P-C).", "Our DFT code, r²SCAN relaxation (14 atoms, 200 k-points, 2 steps): 11 s on 16 vCPUs (AMD EPYC).", "Our DFT code, r²SCAN single point with band energies (14 atoms, 40 k-points, bands at 99 k-points): 9 s on 16 vCPUs (Intel Xeon).", "Our DFT code, r²SCAN single point with band energies, 2 runs (14 atoms, 40 k-points): 15 s (bands at 47 k-points) and 23 s (bands at 37 k-points) on 4 vCPUs (Intel Xeon).", "Our DFT code, r²SCAN+SOC single point with band energies (14 atoms, 36 k-points, bands at 14 k-points): 16 s on 16 vCPUs (Intel Xeon).", "Together these used 15 vCPU-minutes."]}}